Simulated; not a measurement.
{"formula": "YAu2Al5", "space_group": "Immm", "property": "Bader charges", "method": {"name": "r²SCAN, with Bader's analysis of the density", "program": "our DFT code", "known_error": "In our tests on over 100 crystals, our DFT code's and VASP's mean charges of an element differed by 0.01 e in the median, and by about 0.3 e at most, in perchlorates, where our DFT code's match a calculation with all the electrons."}, "notes": ["Sites are numbered by element in the order of the structure's list, and are given only where an element's atoms differ by 0.05 e or more.", "A Bader charge is not an oxidation state: in a salt it's usually smaller, and in an alloy it also counts how the atoms share the space.", "Our own script averages the atoms' charges, and gives any maximum of the density on a bond between two like atoms of a non-metal or metalloid to those atoms.", "Electrons between the atoms, as in an electride, count as an atom's unless the density has a maximum there.", "The values leave out spin–orbit coupling."], "structure": {"cell": {"a": 4.045, "b": 7.508, "c": 9.742}, "sites": [["Y", "2a", 0, 0, 0], ["Au", "4j", 0.5, 0, 0.238], ["Al", "2d", 0.5, 0, 0.5], ["Al", "8l", 0, 0.1854, 0.3562]], "relaxed_in": "r²SCAN", "starting_structure": "a calculated one from the Alexandria database"}, "values": {"mean_charges_e": {"Y": 1.77, "Au": -3.56, "Al": 1.07}, "charges_of_unlike_sites_e": {"Al1": 0.93, "Al2": 1.1}, "mean_basin_volumes_Å3": {"Y": 16.6, "Au": 35.5, "Al": 12.1}}, "ground_state": {"method": "r²SCAN", "program": "our DFT code", "energy_above_hull_meV_per_atom": 78, "magnetic_order": "none"}, "run_times": {"this_property": ["Our DFT code, r²SCAN single point with Bader charges (8 atoms, 576 k-points): 26 s on 4 vCPUs (AMD EPYC)."]}}